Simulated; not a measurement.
{"formula": "YAm5N6", "space_group": "C2/m", "property": "magnetic ground state among collinear orders", "method": {"name": "r²SCAN", "program": "dft", "known_error": "On compounds of Ce, Yb and the actinides in our tests, it told rightly whether a magnet has a net moment or is an antiferromagnet in 29 of 41, and gave moments to 30 of 43 that have no magnetic order."}, "notes": ["The moments are spins alone, and a site's is that within a sphere whose radius is about 0.4 of its atom's shortest bond.", "A label such as Am1 counts that element's sites, in the structure's order.", "The values with spin–orbit coupling rest on a further run, with no atom moved and the spins started along c. All the others leave it out.", "The polarisation is averaged over about 0.1 eV.", "Nearly all the compounds of Am from which the hull is built are copies of like elements' compounds, so a missing competing phase is likelier than usual.", "A partly filled 5f shell has several states in r²SCAN, and a calculation can end in one that is up to 0.1 eV per atom above the lowest, with another gap and another ranking of the magnetic orders. In our tests, r²SCAN's volumes for metals with moments on americium ran from 4 to 15% too large. In our tests against measurement, r²SCAN bound trivalent americium too weakly, by about 0.8 eV for each Am atom, and tetravalent by 0.4. So it can make americium divalent where it really isn't.", "The moments on americium are the spins alone, without the orbital moment. In trivalent americium, the usual kind, the orbital moment cancels the spin, so americium may really have no moment.", "The fillings of the 5f orbitals in these states weren't compared, so some of the difference between them may not be a coupling of the spins.", "r²SCAN can give a metal moments that are too large, or that the real one lacks, and can choose the wrong order."], "caution": "Some of these results are doubtful; see the notes after them.", "values": {"magnetic_order": "ferromagnetic", "kind_of_order_is_decided_in_this_method": true, "net_moment_μB_per_formula_unit": 30.0, "magnetisation_T": 1.88, "site_moments_μB": {"Y": 0.06, "Am1": 5.59, "Am2": 5.57, "Am3": 5.57, "N1": -0.31, "N2": -0.32}, "spin_polarisation_at_fermi_level_percent": 100, "whole_band_gap_of_the_insulating_spin_eV": 1.47, "with_spin_orbit": {"sizes_of_spin_moments_μB": {"Am": 5.35, "N": 0.28}, "net_spin_moment_μB_per_formula_unit": 29.18}, "without_it_on_the_same_k_points": {"sizes_of_spin_moments_μB": {"Am": 5.57, "N": 0.32}, "net_spin_moment_μB_per_formula_unit": 30.0}, "list_of_orders": [{"order": "parallel spins", "energy_meV_per_magnetic_atom": 0}, {"order": "spins opposed in 1/4 of the Am2–Am3 pairs at 3.52 Å, 1/3 of the Am1–Am3 pairs at 3.52 Å, 1/3 of the Am3–Am3 pairs at 3.52 Å, half of the Am1–Am2 pairs at 4.98 Å and half of the Am2–Am3 pairs at 4.98 Å", "energy_meV_per_magnetic_atom": 123}, {"order": "spins opposed in half of the Am2–Am3 pairs at 3.52 Å, none of the Am1–Am3 pairs at 3.52 Å, none of the Am3–Am3 pairs at 3.52 Å, half of the Am1–Am2 pairs at 4.98 Å and half of the Am2–Am3 pairs at 4.98 Å", "energy_meV_per_magnetic_atom": 126}, {"order": "spins opposed in half of the Am2–Am3 pairs at 3.52 Å, 2/3 of the Am1–Am3 pairs at 3.52 Å, 2/3 of the Am3–Am3 pairs at 3.52 Å, all of the Am1–Am2 pairs at 4.98 Å and all of the Am2–Am3 pairs at 4.98 Å", "energy_meV_per_magnetic_atom": 216}]}, "structure": {"cell": {"a": 6.103, "b": 10.567, "c": 6.101, "beta": 109.46}, "sites": [["Y", "2a", 0, 0, 0], ["Am", "2d", 0, 0.5, 0.5], ["Am", "4g", 0, 0.3333, 0], ["Am", "4h", 0, 0.1669, 0.5], ["N", "4i", 0.2478, 0, 0.749], ["N", "8j", 0.2487, 0.1663, 0.2483]], "relaxed_in": "r²SCAN", "starting_structure": "a guess, made by putting other elements into another crystal's structure, with its cell estimated from like compounds, by learned potentials and a fit to DFT's volumes"}, "ground_state": {"method": "r²SCAN", "program": "dft", "energy_above_hull_meV_per_atom": 12}, "notes_on_the_results": {"notes": ["By their coarse meshes of k-points, the list's energies can be several meV off.", "The pairs that N bridges at over 140° are Am–N–Am at 4.98 Å (179 to 180°).", "This is the lowest state found from 27 collinear starts. The list's distances and energies, per Am, are from rougher runs with fewer k-points, on the structure relaxed from parallel spins. With the two compared states relaxed and with the full k-points, the best other state (spins opposed in half of the Am2–Am3 pairs at 3.52 Å, none of Am1–Am3 at 3.52 Å, none of Am3–Am3 at 3.52 Å, half of Am1–Am2 at 4.98 Å and half of Am2–Am3 at 4.98 Å) lies 117 meV per Am higher. The list leaves out further states, from +127 up.", "It is a half-metal, with its gap in the minority spin. DFT can miss strong correlation in the 5f bands of americium, so the real states at the Fermi level may be quite different.", "Spin–orbit coupling takes the ground state's density of states at the Fermi level from 0.82 to 1.10 per eV per atom. So large a change may come from a sharp peak, and is then unreliable."]}}